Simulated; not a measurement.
{"formula": "C12H22BN", "space_group": "P2_1", "property": "band gap", "method": {"name": "HSE06, without phonons or spin–orbit coupling, but for the values that name the coupling", "program": "dft", "known_error": "In our tests on crystals of molecules or rare-gas atoms, HSE06's gap was 2 to 4.6 eV narrower than our G₀W₀'s and 3.8 narrower than one measured band gap, though 0.3 above one edge of absorption."}, "notes": ["HSE06's band edges were sought on its k-mesh, at points where the ground state's bands lie at or near their edges, and where its own levels pointed to a narrower gap. So a place that symmetry doesn't fix is usually taken from those bands, and is only rough.", "Coordinates of k are in the reciprocal axes of the conventional cell."], "values": {"band_gap_eV": 7.7, "gap_type": "indirect", "valence_top_at": "zone-boundary point k = (0, 0, 0.5)", "conduction_bottom_at": "near k = (0.26, 0, −0.33)", "least_direct_gap_eV": 7.75, "least_direct_gap_at": "near k = (0.22, 0, −0.39)", "band_gap_with_spin_orbit_eV": 7.69}, "structure": {"cell": {"a": 6.156, "b": 12.481, "c": 7.324, "beta": 111.33}, "sites": [["C", "2a", 0.0009, 0, 0.2167], ["C", "2a", 0.05, 0.6055, 0.6954], ["C", "2a", 0.0818, 0.3958, 0.7142], ["C", "2a", 0.1401, 0.8407, 0.4226], ["C", "2a", 0.1809, 0.1672, 0.3676], ["C", "2a", 0.2177, 0.336, 0.9031], ["C", "2a", 0.2344, 0.6188, 0.0435], ["C", "2a", 0.2601, 0.6556, 0.8546], ["C", "2a", 0.2693, 0.9916, 0.2811], ["C", "2a", 0.33, 0.426, 0.044], ["C", "2a", 0.3309, 0.8757, 0.3471], ["C", "2a", 0.359, 0.0771, 0.4415], ["H", "2a", 0.0871, 0.5866, 0.5637], ["H", "2a", 0.1075, 0.6673, 0.0782], ["H", "2a", 0.0942, 0.8954, 0.8885], ["H", "2a", 0.0996, 0.2915, 0.9557], ["H", "2a", 0.121, 0.7536, 0.4237], ["H", "2a", 0.1437, 0.4849, 0.316], ["H", "2a", 0.1467, 0.0538, 0.8688], ["H", "2a", 0.1793, 0.8689, 0.5727], ["H", "2a", 0.1994, 0.4153, 0.6375], ["H", "2a", 0.1934, 0.2288, 0.4767], ["H", "2a", 0.2018, 0.207, 0.2415], ["H", "2a", 0.2607, 0.7429, 0.845], ["H", "2a", 0.3229, 0.0127, 0.1594], ["H", "2a", 0.3242, 0.8267, 0.2212], ["H", "2a", 0.3449, 0.2799, 0.8858], ["H", "2a", 0.3959, 0.6182, 0.1711], ["H", "2a", 0.3523, 0.0458, 0.5793], ["H", "2a", 0.3934, 0.4039, 0.1984], ["H", "2a", 0.4234, 0.6263, 0.8459], ["H", "2a", 0.473, 0.4619, 0.0104], ["H", "2a", 0.506, 0.8679, 0.4581], ["H", "2a", 0.4611, 0.6008, 0.5313], ["B", "2a", 0.0033, 0.983, 0.8485], ["N", "2a", 0.1375, 0.5073, 1.007]], "relaxed_in": "r²SCAN+rVV10", "starting_structure": "a measured one from the Crystallography Open Database"}, "ground_state": {"method": "r²SCAN+rVV10", "program": "dft", "energy_above_hull_meV_per_atom": 146, "band_gap_eV": 6.67, "magnetic_order": "none"}, "notes_on_the_results": {"notes": ["The gap with spin–orbit coupling is HSE06's, less the 0.01 eV that the coupling takes from the gap in r²SCAN on this structure.", "The remaining notes are on the crystal's structure and ground state.", "Its volume ends 6% smaller than in the measured structure from which it began. The calculation leaves out thermal and zero-point expansion."]}, "run_times": {"this_property": ["HSE06 single point with band energies (72 atoms, 12 k-points, bands at 8 k-points): 36 s on 16 vCPUs (AMD EPYC).", "r²SCAN single point, 2 runs (72 atoms): 8 s (18 k-points) and 31 s (90 k-points) on 16 vCPUs.", "r²SCAN single point with band energies, 3 runs (72 atoms, 18 k-points): from 11 s (bands at 11 k-points) to 35 s (bands at 51 k-points) on 16 vCPUs, summing to 76 s.", "r²SCAN+SOC single point with band energies (72 atoms, 18 k-points, with a search for the band edges over many further k-points): 2.4 min on 16 vCPUs (Intel Xeon).", "Together these used 79 vCPU-minutes.", "Of these, the runs added for a study of the band edges with spin–orbit coupling (methods run: r²SCAN, r²SCAN+SOC) used 70 vCPU-minutes.", "A calculation may also rest on runs that weren't added for it."]}}